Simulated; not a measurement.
{"formula": "Ni6GaGe", "space_group": "Fm-3m", "property": "magnetic moments under pressure", "method": {"name": "r²SCAN, from cells of slightly less and more volume with the shape and atoms relaxed, at 0 K", "program": "dft", "known_error": "In our tests of r²SCAN on three strongly magnetic metals, the net moment's fall with pressure was within 12% of the measured one in two of them, but three times too small in YFe₂, and in 29 crystals whose d ln m/d ln V was 1 or more, another meta-GGA found no magnetic order in half, and typically differed by a factor of two in the rest."}, "caution": "The crystal's structure or ground state is in some doubt; see the notes after the results.", "structure": {"cell": {"a": 7.07}, "sites": [["Ni", "24d", 0, 0.25, 0.25], ["Ga", "4a", 0, 0, 0], ["Ge", "4b", 0.5, 0.5, 0.5]], "relaxed_in": "r²SCAN", "starting_structure": "a guess, made by putting other elements into another crystal's structure, and relaxing or resizing it with learned potentials"}, "values": {"log_moment_slope_with_log_volume": 1.43, "hydrostatic_bulk_modulus_GPa": 209}, "ground_state": {"method": "r²SCAN", "program": "dft", "energy_above_hull_meV_per_atom": 1, "magnetic_order": "ferromagnetic"}, "notes_on_the_results": {"notes": ["With 2% less and more volume (steps of 0.02 in ln V), and the shape and atoms relaxed, in the same magnetic order, the pressure changes by +4.38 and −3.97 GPa, which is a bulk modulus of 209 GPa.", "The integral of the spin density's size, which is 0.24 μB per atom, changes by −2.77% when squeezed and by +2.95% when stretched, so d ln m/d ln V is 1.43. The net moment changes by −0.027 and +0.029 μB per formula unit.", "The remaining notes are on the crystal's structure and ground state.", "DFT often gives a metal weak moments that the real one lacks, so this one's may not be real."]}, "run_times": {"this_property": ["r²SCAN relaxation in a fixed cell, 3 runs (8 atoms, 1,024 k-points, spin-polarised, 1 step): 8 to 11 s each on 16 vCPUs (Intel Xeon), summing to 30 s."]}}